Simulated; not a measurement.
{"film": "amorphous In₂O₃", "defect": "none", "method": "Plane-wave PAW DFT in VASP 6.6.1, with the potentials In_d, Ga_d_GW, Zn, O and H, at 450 eV, in a periodic amorphous cell of about 72 metal atoms, made self-consistent at the one k-point (¼, ¼, ¼). Each run begins with a rough one in PBEsol, which in a charged cell gives a BRMIX warning, as it starts from neutral atoms. Every run is a single point at a structure that r²SCAN relaxed in our DFT code, in a cell that a learned potential had quenched. r²SCAN and LAK are meta-GGAs, and HSE06 is a screened hybrid. A quadrupole coupling, as NMR sees it, is C_Q = eQV_zz/h, where V_zz is the largest principal value in size of the electric field gradient at the nucleus, with the atoms at rest and no spin. η is that tensor's asymmetry, from 0 to 1, and near 1 the sign of C_Q means little. Q is 2.85783 for ²H, −25.58 for ¹⁷O, 772 for ¹¹⁵In, 107 for ⁷¹Ga and 122 for ⁶⁷Zn, in mb (Pyykkö, Mol. Phys. 116, 1328, 2018), the last good to 8%. The cores are frozen, so their polarisation is left out. Semicore r²SCAN frees the s and p shells under the metals' d shells, with their _sv_GW potentials at 520 eV. In, Ga and Zn count as bonded to O within 2.65, 2.35 and 2.5 Å, and to H within 2.45, 2.2 and 2.25, and H to O within 1.3.", "film's_making": "The film is modelled by 7 cubic, periodic and stoichiometric cells of 180 atoms, with no surface and no hydrogen of their own. A learned potential cooled each from a melt, at 30 K/ps from 1,900 to 700 K, at no pressure. Most compositions were cooled more slowly, but those like this one then tend to crystallise. 5 more of this film's cells were dropped for beginning to crystallise. r²SCAN relaxed the cells to zero pressure, though a cube keeps a shear stress of about 1 GPa, and aged them: it put a vacancy (neutral, and +2) or a proton at each O, or a hydride beside each metal atom, relaxed, undid that and relaxed again, and kept any form that was over 0.04 eV lower with no O–O or metal–metal bond. A wider search can still find lower ones. A sputtered or ALD film isn't made so, and its structure may differ.", "known_errors": "Against PySCF's r²SCAN with all electrons in 11 small molecules, the gradients at In, Ga and Zn were on average 10 to 12% too small with the usual potentials, and 2 to 4% with semicore ones, which free the next s and p shells. With either they were about 4% too small at O, and 3% too large at H. In four cells of amorphous InGaZnO₄, semicore potentials raised In's by 10%, Ga's by 9% and Zn's by 4%. No value here is corrected for that. In five defects' cells with the usual potentials, a cutoff of 600 eV or four k-points moved an element's in r²SCAN by under 1% on average. No larger cell was tried, and no second code has repeated a film.", "lab_check": "Against seven measured couplings of Zn, Ga and O in crystalline oxides and hydroxides, r²SCAN's median miss was 20%, which misses our bar of 15%, LAK's 20% and HSE06's 18%. r²SCAN's were 20 to 26% too small at three Ga, 43% at the one Zn, and up to 17% too large at three O. With semicore potentials, which we tried afterwards, its median miss was 18%. We found none at In or H, or in a film.", "series": "Quadrupole couplings: perfect cells of amorphous In₂O₃", "cell": {"name": "cell 6", "atoms": "In72 O108", "side_Å": 13.45, "film's_density_g/cm³": 6.77}, "¹¹⁵In": {"columns": "the atom (and its neighbours), its shortest and longest bonds in Å, C_Q in MHz in r²SCAN, LAK, HSE06 and semicore r²SCAN, and η in r²SCAN", "rows": ["0 (6 O) 2.06 2.30 146 145 153 146 0.81", "1 (5 O) 2.10 2.22 286 284 303 325 0.26", "2 (5 O) 2.05 2.39 -303 -301 -318 -325 0.86", "3 (6 O) 2.06 2.34 182 180 191 203 0.65", "4 (6 O) 2.15 2.49 167 166 176 185 0.76", "5 (5 O) 2.03 2.37 -347 -343 -368 -375 0.67", "6 (6 O) 2.03 2.41 288 287 301 302 0.58", "7 (6 O) 2.09 2.53 328 325 344 355 0.58", "8 (5 O) 2.05 2.32 -189 -188 -201 -202 0.30", "9 (5 O) 2.00 2.26 228 226 242 234 0.71", "10 (6 O) 2.14 2.29 125 123 133 141 0.66", "11 (5 O) 2.09 2.21 317 316 333 358 0.25", "12 (5 O) 2.07 2.20 -176 -173 -185 -200 0.72", "13 (6 O) 2.13 2.23 152 151 161 162 0.79", "14 (6 O) 2.12 2.23 96 95 102 109 0.41", "15 (5 O) 2.03 2.18 92 91 96 100 0.28", "16 (6 O) 2.12 2.37 -110 -109 -116 -122 0.96", "17 (5 O) 2.07 2.23 228 228 239 256 0.91", "18 (6 O) 2.13 2.32 98 97 103 117 0.67", "19 (6 O) 2.06 2.25 -121 -121 -128 -126 0.09", "20 (6 O) 2.07 2.43 -346 -344 -364 -361 0.40", "21 (6 O) 2.09 2.34 162 160 172 171 0.70", "22 (6 O) 2.18 2.30 124 123 130 135 0.47", "23 (6 O) 2.07 2.57 -171 -171 -178 -176 0.61", "24 (4 O) 2.06 2.14 237 232 248 272 0.34", "25 (6 O) 2.06 2.51 -238 -237 -249 267 0.99", "26 (6 O) 2.06 2.34 -126 -125 -134 -135 0.92", "27 (5 O) 2.08 2.20 260 258 275 284 0.78", "28 (5 O) 2.03 2.42 135 133 142 149 0.38", "29 (6 O) 2.07 2.26 -211 -210 -221 -218 0.78", "30 (6 O) 2.10 2.38 -223 -221 -234 -242 0.88", "31 (5 O) 2.06 2.26 91 90 96 103 0.74", "32 (6 O) 2.06 2.44 177 176 184 182 0.56", "33 (6 O) 2.05 2.36 211 209 222 216 0.38", "34 (6 O) 2.12 2.41 136 134 144 142 0.85", "35 (6 O) 2.07 2.34 182 182 193 191 0.57", "36 (5 O) 2.06 2.41 231 227 241 258 0.10", "37 (5 O) 2.07 2.20 -222 -220 -236 -242 0.83", "38 (5 O) 2.08 2.21 106 105 -112 130 0.97", "39 (6 O) 2.12 2.31 157 156 166 179 0.75", "40 (6 O) 2.06 2.44 -217 -215 -229 -234 0.56", "41 (6 O) 2.12 2.26 169 168 177 185 0.52", "42 (7 O) 2.10 2.38 158 158 164 161 0.47", "43 (5 O) 2.05 2.17 -215 -215 -227 -235 0.44", "44 (6 O) 2.10 2.35 173 172 183 173 0.55", "45 (6 O) 2.13 2.25 -156 -155 -164 -172 0.33", "46 (6 O) 2.12 2.23 -120 -120 -126 -140 0.92", "47 (6 O) 2.05 2.38 -252 -250 -266 -271 0.89", "48 (6 O) 2.05 2.39 -266 -265 -281 -281 0.64", "49 (6 O) 2.02 2.49 -304 -302 -322 -326 0.34", "50 (6 O) 2.12 2.31 -157 -155 -165 -180 0.56", "51 (6 O) 2.06 2.29 155 153 164 161 0.81", "52 (5 O) 2.05 2.16 -127 -126 -135 -142 0.75", "53 (5 O) 2.06 2.36 -302 -298 -320 -324 0.30", "54 (6 O) 2.13 2.28 133 132 139 144 0.27", "55 (5 O) 2.05 2.21 -181 -179 -192 -191 0.76", "56 (6 O) 2.07 2.37 -123 -122 -129 -137 0.64", "57 (6 O) 2.13 2.23 145 143 153 162 0.75", "58 (5 O) 2.06 2.20 191 189 200 208 0.71", "59 (5 O) 2.08 2.19 257 254 270 281 0.25", "60 (6 O) 2.08 2.33 -198 -197 -209 -207 0.85", "61 (6 O) 2.07 2.52 158 156 167 178 0.20", "62 (6 O) 2.04 2.53 209 209 218 221 0.93", "63 (5 O) 2.09 2.22 -124 -122 -132 -135 0.68", "64 (5 O) 2.10 2.20 -177 -174 -188 -200 0.81", "65 (4 O) 2.09 2.13 -279 -274 -299 -305 0.91", "66 (5 O) 2.07 2.28 -191 -189 -202 -212 0.44", "67 (6 O) 2.12 2.42 155 152 162 164 0.51", "68 (5 O) 2.03 2.31 -162 -161 170 -178 0.99", "69 (6 O) 2.08 2.38 -249 -248 -262 -266 0.71", "70 (4 O) 2.02 2.13 176 175 183 179 0.55", "71 (6 O) 2.12 2.29 155 153 163 164 0.94"], "mean_size_of_C_Q_MHz": {"all": {"r²SCAN": 191, "LAK": 189, "HSE06": 201, "semicore r²SCAN": 207}, "the 3 with 4 O": {"r²SCAN": 231, "LAK": 227, "HSE06": 243, "semicore r²SCAN": 252}, "the 25 with 5 O": {"r²SCAN": 206, "LAK": 204, "HSE06": 217, "semicore r²SCAN": 226}, "the 43 with 6 O": {"r²SCAN": 181, "LAK": 179, "HSE06": 190, "semicore r²SCAN": 194}}}, "¹⁷O": {"columns": "the atom (and its neighbours), its shortest and longest bonds in Å, C_Q in MHz in r²SCAN, LAK, HSE06 and semicore r²SCAN, and η in r²SCAN", "rows": ["72 (In4) 2.07 2.21 1.07 0.97 1.16 1.05 0.45", "73 (In4) 2.12 2.24 2.36 2.31 2.45 2.34 0.93", "74 (In4) 2.11 2.26 -1.83 -1.65 -1.98 -1.82 0.57", "75 (In4) 2.14 2.38 3.07 2.83 3.31 3.07 0.94", "76 (In3) 2.08 2.16 6.41 5.95 6.71 6.41 0.12", "77 (In4) 2.08 2.29 2.28 2.12 2.39 2.25 0.87", "78 (In4) 2.12 2.36 1.70 1.57 1.80 1.67 0.57", "79 (In3) 2.06 2.17 4.69 4.24 5.04 4.69 0.49", "80 (In4) 2.15 2.24 -1.84 -1.78 1.90 -1.82 0.98", "81 (In3) 2.11 2.11 5.98 5.52 6.29 5.95 0.40", "82 (In4) 2.08 2.43 3.46 3.23 3.58 3.42 0.53", "83 (In3) 2.03 2.09 5.03 4.57 5.35 5.02 0.20", "84 (In3) 2.06 2.12 4.97 4.67 5.14 4.96 0.65", "85 (In4) 2.00 2.53 3.75 3.49 3.93 3.73 0.24", "86 (In4) 2.18 2.20 3.47 3.18 3.71 3.46 0.18", "87 (In3) 2.11 2.13 4.51 4.20 4.74 4.49 0.49", "88 (In4) 2.07 2.23 -3.17 -3.08 -3.27 -3.14 0.36", "89 (In3) 2.06 2.14 5.15 4.77 5.48 5.15 0.66", "90 (In4) 2.15 2.42 4.22 3.93 4.44 4.18 0.09", "91 (In4) 2.11 2.25 2.15 1.97 2.25 2.12 0.17", "92 (In3) 2.07 2.21 3.28 2.94 3.54 3.29 0.48", "93 (In4) 2.10 2.30 2.48 2.28 2.65 2.48 0.65", "94 (In4) 2.20 2.34 -1.04 -0.93 -1.14 -1.04 0.56", "95 (In3) 2.03 2.24 -5.07 -4.77 -5.36 -5.05 0.78", "96 (In4) 2.06 2.31 3.41 3.18 3.64 3.39 0.10", "97 (In4) 2.06 2.39 -1.64 -1.46 -1.81 -1.63 0.25", "98 (In4) 2.12 2.22 -1.08 -1.06 1.12 -1.09 0.94", "99 (In4) 2.11 2.23 2.29 2.28 2.27 2.25 0.08", "100 (In3) 2.05 2.09 4.57 4.14 4.87 4.57 0.70", "101 (In4) 2.17 2.31 -1.79 -1.62 -1.93 -1.80 0.44", "102 (In3) 2.06 2.14 4.03 3.78 4.24 4.02 0.45", "103 (In4) 2.10 2.53 1.29 1.25 1.31 1.27 0.68", "104 (In3) 2.06 2.12 5.86 5.42 6.15 5.85 0.38", "105 (In4) 2.09 2.32 5.08 4.76 5.32 5.06 0.66", "106 (In4) 2.12 2.17 -1.74 -1.69 1.86 -1.72 0.98", "107 (In4) 2.11 2.34 4.42 4.07 4.72 4.42 0.22", "108 (In4) 2.20 2.31 1.94 1.86 1.99 1.95 0.23", "109 (In3) 2.08 2.17 3.85 3.54 4.11 3.83 0.05", "110 (In3) 2.04 2.20 4.53 4.21 4.78 4.52 0.80", "111 (In3) 2.05 2.22 4.10 3.81 4.33 4.09 0.29", "112 (In4) 2.09 2.38 2.68 2.55 2.78 2.66 0.41", "113 (In4) 2.13 2.29 -0.97 -0.85 -1.13 -0.97 0.86", "114 (In4) 2.13 2.24 -3.07 -2.92 -3.19 -3.04 0.35", "115 (In3) 2.08 2.15 3.85 3.47 4.15 3.84 0.57", "116 (In4) 2.16 2.20 1.13 1.10 1.17 1.14 0.53", "117 (In3) 2.02 2.12 6.08 5.48 6.40 6.05 0.09", "118 (In4) 2.20 2.38 -1.93 -1.85 -2.03 -1.92 0.48", "119 (In4) 2.16 2.26 0.92 0.88 0.98 0.92 0.89", "120 (In4) 2.06 2.33 -2.43 -2.22 -2.59 -2.41 0.47", "121 (In4) 2.21 2.38 2.91 2.74 3.10 2.90 0.49", "122 (In3) 2.06 2.13 3.28 3.00 3.50 3.28 0.18", "123 (In3) 2.05 2.14 4.12 3.76 4.42 4.12 0.88", "124 (In4) 2.15 2.34 3.51 3.27 3.72 3.49 0.30", "125 (In4) 2.12 2.35 -1.50 -1.38 -1.59 -1.51 0.93", "126 (In5) 2.22 2.52 -2.85 -2.78 -2.93 -2.82 0.54", "127 (In3) 2.05 2.15 5.07 4.58 5.38 5.07 0.42", "128 (In4) 2.14 2.27 -1.41 -1.35 -1.47 -1.41 0.53", "129 (In4) 2.10 2.34 -1.54 -1.35 -1.70 -1.54 0.39", "130 (In4) 2.13 2.30 2.71 2.49 2.91 2.69 0.60", "131 (In3) 2.03 2.07 5.44 5.01 5.74 5.44 0.36", "132 (In4) 2.06 2.35 2.20 2.00 2.35 2.20 0.18", "133 (In4) 2.10 2.28 -2.48 -2.33 -2.59 -2.47 0.64", "134 (In4) 2.07 2.38 2.82 2.58 3.02 2.82 0.64", "135 (In4) 2.13 2.37 -2.32 -2.18 -2.47 -2.30 0.76", "136 (In4) 2.14 2.41 -3.90 -3.65 -4.13 -3.86 0.22", "137 (In4) 2.13 2.41 2.67 2.50 2.76 2.65 0.59", "138 (In4) 2.14 2.20 1.45 1.27 1.59 1.43 0.46", "139 (In4) 2.11 2.33 1.75 1.53 1.93 1.73 0.06", "140 (In4) 2.10 2.34 2.13 1.86 2.37 2.12 0.76", "141 (In4) 2.09 2.25 -1.87 -1.72 -2.02 -1.87 0.37", "142 (In4) 2.08 2.29 -2.30 -2.10 -2.47 -2.28 0.78", "143 (In4) 2.10 2.20 -1.48 -1.45 -1.51 -1.47 0.26", "144 (In3) 2.12 2.17 4.91 4.65 5.12 4.90 0.70", "145 (In4) 2.11 2.26 -0.98 -0.98 -0.97 -0.96 0.72", "146 (In3) 2.06 2.09 5.62 5.21 5.92 5.62 0.38", "147 (In3) 2.02 2.15 4.34 3.99 4.58 4.33 0.70", "148 (In4) 2.07 2.28 -2.22 -2.11 -2.34 -2.19 0.64", "149 (In4) 2.07 2.28 2.14 2.01 2.25 2.13 0.85", "150 (In4) 2.09 2.35 -1.80 -1.68 -1.89 -1.80 0.89", "151 (In4) 2.16 2.36 -2.75 -2.61 -2.90 -2.76 0.63", "152 (In4) 2.08 2.51 2.87 2.57 3.09 2.87 0.14", "153 (In4) 2.11 2.16 3.42 3.15 3.65 3.40 0.31", "154 (In3) 2.07 2.23 4.42 4.09 4.68 4.41 0.17", "155 (In3) 2.07 2.23 5.78 5.35 6.10 5.77 0.08", "156 (In4) 2.13 2.23 -1.98 -1.85 -2.09 -1.98 0.59", "157 (In4) 2.16 2.22 1.82 1.74 1.90 1.80 0.83", "158 (In4) 2.10 2.31 2.07 1.92 2.18 2.06 0.52", "159 (In3) 2.05 2.12 4.07 3.63 4.40 4.06 0.27", "160 (In3) 2.03 2.06 4.63 4.25 4.92 4.62 0.12", "161 (In4) 2.15 2.23 1.28 1.18 1.36 1.27 0.43", "162 (In4) 2.06 2.44 -2.35 -2.18 -2.47 -2.33 0.85", "163 (In3) 2.03 2.12 5.60 5.18 5.89 5.61 0.18", "164 (In4) 2.10 2.18 2.21 2.14 2.27 2.19 0.75", "165 (In4) 2.12 2.25 -2.28 -2.16 -2.41 -2.25 0.33", "166 (In4) 2.11 2.41 3.79 3.60 4.00 3.78 0.33", "167 (In4) 2.12 2.42 1.67 1.58 1.74 1.65 0.24", "168 (In4) 2.10 2.49 3.41 3.14 3.61 3.39 0.24", "169 (In4) 2.16 2.38 2.80 2.66 2.91 2.77 0.23", "170 (In3) 2.02 2.12 5.28 4.82 5.60 5.27 0.47", "171 (In4) 2.10 2.41 2.38 2.18 2.55 2.38 0.38", "172 (In4) 2.15 2.28 2.25 2.09 2.33 2.21 0.85", "173 (In3) 2.12 2.16 4.11 3.78 4.33 4.10 0.22", "174 (In4) 2.09 2.26 2.17 2.02 2.27 2.15 0.73", "175 (In4) 2.12 2.29 1.82 1.72 1.89 1.81 0.92", "176 (In4) 2.05 2.57 3.07 2.83 3.29 3.07 0.83", "177 (In4) 2.10 2.49 2.42 2.29 2.54 2.42 0.80", "178 (In4) 2.09 2.39 2.60 -2.36 2.79 2.58 0.86", "179 (In4) 2.06 2.37 2.14 1.89 2.30 2.12 0.69"], "mean_size_of_C_Q_MHz": {"all": {"r²SCAN": 3.04, "LAK": 2.82, "HSE06": 3.22, "semicore r²SCAN": 3.03}, "the 31 with 3 metals": {"r²SCAN": 4.79, "LAK": 4.41, "HSE06": 5.07, "semicore r²SCAN": 4.79}, "the 76 with 4 metals": {"r²SCAN": 2.33, "LAK": 2.18, "HSE06": 2.47, "semicore r²SCAN": 2.32}}}, "run_times": ["r²SCAN ground state, with core levels and field gradients, in VASP (180 atoms): 550 s on 16 vCPUs (AMD EPYC).", "LAK ground state, with core levels and field gradients, in VASP (180 atoms): 957 s on 16 vCPUs (AMD EPYC).", "HSE06 ground state, with core levels and field gradients, in VASP (180 atoms): 2,500 s on 16 vCPUs (Intel Xeon).", "semicore r²SCAN ground state, with core levels and field gradients, in VASP (180 atoms): 1,309 s on 16 vCPUs (Intel Xeon)."]}